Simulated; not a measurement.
{"formula": "Cu3AuF8", "space_group": "P-1", "property": "Mössbauer parameters", "of": {"nucleus": "197Au"}, "method": {"name": "r²SCAN", "program": "dft", "known_error": "Those of linear gold(I) were 11 to 38% too small, and those of square-planar gold(III) up to 1.9 mm/s off, most of all where the measured one is near zero. These runs use the DFT code's usual PAW data, as the ground state did."}, "notes": ["The hyperfine field rests on the calculated magnetic order, leaves out its orbital and dipolar parts, which can be as large, and isn't given as a value. It has hardly been tested at this nucleus, and may be several times off.", "Spin–orbit coupling is left out, which can move the gradients at and beside Au. In our tests it moved some heavy elements' by next to nothing, and Bi's in Bi₂Se₃ by over half.", "The gradients are those of the magnetic state, whose order, uneven filling of the orbitals or slight distortion can give a site a gradient or an asymmetry that the structure's symmetry forbids.", "The line was fitted to shifts from −1.47 to +2.45 mm/s, so one outside that range may be further off.", "The remaining notes are on the crystal's structure and ground state.", "With spin–orbit coupling a gap in r²SCAN+U is usually too narrow, so it needn't be nearer the real one than the gap without.", "r²SCAN+U can choose the wrong magnetic order, or give one to a crystal that really has none.", "Where Cu is beyond divalent, the gap and the moments can be false: r²SCAN with a U gave both to LaCuO₃, whose films are paramagnetic metals (Wang et al., arXiv:2504.07369, 2025)."], "caution": "The crystal's structure or ground state is in some doubt; see the notes after the results.", "values": {"sites": {"Au": {"isomer_shift_mm_per_s": null, "quadrupole_splitting_mm_per_s": -1.21, "Vzz_1e21_V_per_m2": -10.7, "asymmetry": 0.64, "Vzz_axis": "at 89° to its shortest bond (to F)", "contact_hyperfine_field_T": null}}}, "structure": {"cell": {"a": 5.392, "b": 5.345, "c": 5.976, "alpha": 105.6, "beta": 87.63, "gamma": 106.86}, "sites": [["Cu", "1a", 0, 0, 0], ["Cu", "2i", 0.2622, 0.5313, 0.8442], ["Au", "1f", -0.5, 0, 0.5], ["F", "2i", 0.1576, 0.7697, 0.1106], ["F", "2i", 0.2082, 0.7735, 0.6823], ["F", "2i", 0.3006, 0.2861, 0.5629], ["F", "2i", 0.3106, 0.2921, 0.0273]], "relaxed_in": "r²SCAN+U (U = 3 eV on Cu)", "starting_structure": "a calculated one from the Alexandria database"}, "ground_state": {"method": "r²SCAN+U", "program": "dft", "energy_above_hull_meV_per_atom": 65, "magnetic_order": "antiferromagnetic"}, "notes_on_the_results": {"notes": ["The parameters are for atoms at rest. Velocities are for the γ ray of 77.3 keV. They are calculated without the U, on the structure and in the magnetic order that r²SCAN+U gave. The splitting has the sign of eQVzz, for the ground level's tabulated quadrupole moment Q of +547 mb (Stone, IAEA, INDC(NDS)-0833, 2021).", "At Au the isomer shift comes out as −4.86 mm/s.", "At Au the calculation gives a contact hyperfine field of size 145.9 T.", "By Löwdin's projections in the DFT code, Au's d orbitals hold 9.21 electrons, and dxy + dx²−y² − (dxz + dyz)/2 − dz² is −0.58, with z along the axis of Vzz. These counts move charge from anions to cations, so they compare only between sites with like neighbours, and to about 0.03 electron. A positive imbalance makes Vzz more positive, but uneven p orbitals, which aren't counted, often outweigh it.", "The isomer shift is against a source in Pt, from the density at the nucleus by a straight line that is fitted to the measured shifts of 12 sites. It misses those by nearly a fifth of their range, so the shift isn't given as a value.", "The remaining notes are on the crystal's structure and ground state.", "The crystal's relaxation moved far from the starting structure.", "The electrons with a U may settle in several states, and this is the lowest that a search found in this cell.", "The ground state's band edges weren't searched for again with spin–orbit coupling, so its gap with that may be too wide.", "The crystal has moments on Au, which has no U, and in our tests on such compounds the gap in r²SCAN+U was typically a third of HSE06's."]}, "run_times": {"this_property": ["r²SCAN single point with electric field gradients (24 atoms, 144 k-points, spin-polarised): 35 s on 16 vCPUs (Intel Xeon).", "r²SCAN single point, 3 runs (24 atoms, spin-polarised): from 23 s (36 k-points) to 91 s (144 k-points) on 16 vCPUs (AMD EPYC), summing to 3.2 min.", "Together these used 60 vCPU-minutes."]}}